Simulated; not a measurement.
{"formula": "TiTaO4", "space_group": "I4_1md", "property": "orbital make-up of the electronic states", "method": {"name": "r²SCAN+U (U = 1.4 eV on Ti), with Löwdin's projections of the states", "program": "our DFT code", "known_error": "In our tests on eleven compounds of Cr to Ni, VASP's U, which acts on other orbitals than our DFT code's, gave the d states 1 to 9 points more of the valence edge, in one made the lowest empty state another band's, and moved the d states' centre up by up to 0.4 eV and the anion's p down by up to 0.6 in the five where those were compared, while another choice of orbitals often changes a share by 10 to 60% of itself."}, "notes": ["Our DFT code projects the states on free atoms' orbitals, made orthogonal by Löwdin's method, and our own script averages over energy, so counts and shares are approximate.", "A shell's centre is the mean energy of the middle 80% of its filled states, over all its element's atoms, and its marks are the means around their 10% and 90% points. Its count includes its share of the bonds, so a formally empty shell has one too.", "What a shell has below the lowest energy that is counted, as in the 2s bands of N, O and F, is left out, so its count can be short.", "Energies are from the valence-band top, and states are counted down to −12 eV. A shell may have gaps between its marks, so its centre is a mean and needn't be a level. Weight in a distant band can pull a mark far out, and the centre too.", "The U lowers the filled states of the shell that it acts on and raises the empty ones, so these figures depend on its size.", "The shares of the highest filled and the lowest empty state are means over any states that are degenerate with them. Those within 0.3 eV can differ, since a flatter band nearby can outweigh that state.", "The rest of the states lies in shells that aren't named, such as most elements' outer s, or in no orbital, as between the atoms. Most metals' empty p shells aren't projected on, so their neighbours' counts and shares take in part of that weight.", "These states are calculated without spin–orbit coupling, which would split Ta 5d.", "The remaining notes are on the crystal's structure and ground state.", "r²SCAN+U can choose the wrong magnetic order, or give one to a crystal that really has none.", "A U can give moments to a compound with one d electron that really has none, as it does the metal SrVO₃, and VO₂, whose ions really pair."], "caution": "The crystal's structure or ground state is in some doubt; see the notes after the results.", "values": {"filled_shells": {"Ti 3d": {"electrons_per_atom": 2.1, "centre_eV": -3.14, "lower_mark_eV": -6.7, "upper_mark_eV": -0.1}, "Ta 5d": {"electrons_per_atom": 2.3, "centre_eV": -6.23, "lower_mark_eV": -7.5, "upper_mark_eV": -4.1}, "O 2p": {"electrons_per_atom": 4.9, "centre_eV": -4.84, "lower_mark_eV": -7.0, "upper_mark_eV": -3.1}}, "shares_within_0.3_eV_of_the_valence_band_top_percent": {"Ti 3d": 83, "O 2p": 11, "Ta 5d": 3, "the rest": 2}, "shares_within_0.3_eV_of_the_conduction_band_bottom_percent": {"Ta 5d": 52, "Ti 3d": 40, "O 2p": 7, "the rest": 2}, "shares_of_the_highest_filled_state_percent": {"Ti 3d": 82, "O 2p": 14, "Ta 5d": 2, "the rest": 2}, "shares_of_the_lowest_empty_state_percent": {"Ti 3d": 48, "Ta 5d": 47, "O 2p": 4, "the rest": 2}}, "structure": {"cell": {"a": 6.655, "c": 6.192}, "sites": [["Ti", "4a", 0, 0, 0], ["Ta", "4a", 0, 0, 0.4887], ["O", "8b", 0, 0.1981, 0.7373], ["O", "8b", 0, 0.2017, 0.2631]], "relaxed_in": "r²SCAN+U (U = 1.4 eV on Ti)", "starting_structure": "a calculated one from the Materials Project"}, "ground_state": {"method": "r²SCAN+U", "program": "our DFT code", "energy_above_hull_meV_per_atom": 0, "magnetic_order": "antiferromagnetic"}, "notes_on_the_results": {"notes": ["The remaining notes are on the crystal's structure and ground state.", "The electrons with a U may settle in several states, and this is the lowest that a search found in this cell."]}, "run_times": {"this_property": ["Our DFT code, r²SCAN+U single point with density of states (24 atoms, 75 k-points, 726-point k-mesh for the density of states, spin-polarised): 3.8 min on 16 vCPUs (AMD EPYC)."]}}